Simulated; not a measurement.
{"formula": "CoPtGe4", "space_group": "R-3m", "property": "orbital make-up of the electronic states", "method": {"name": "r²SCAN, with Löwdin's projections of the states", "program": "our DFT code", "known_error": "In our tests on 61 crystals, our DFT code and VASP agreed within 0.05 eV on a centre and 1 point on a share nine times in ten, but another choice of orbitals often changes a share by 10 to 60% of itself, and typically moves a centre by 0.1 eV, or by 0.3 for an early metal's d and 0.7 for a metal's p."}, "notes": ["Our DFT code projects the states on free atoms' orbitals, made orthogonal by Löwdin's method, and our own script averages over energy, so counts and shares are approximate.", "A shell's centre is the mean energy of the middle 80% of its filled states, over all its element's atoms, and its marks are the means around their 10% and 90% points. Its count includes its share of the bonds, so a formally empty shell has one too.", "Energies are from the Fermi level, and states are counted down to −12 eV, or −17 for Ge 4s and Ge 4p. A shell may have gaps between its marks, so its centre is a mean and needn't be a level. Weight in a distant band can pull a mark far out, and the centre too.", "Densities of states are of both spins, and are converged to about 5%, except beside narrow peaks and in dips. Those at the Fermi level are averaged over about 0.1 eV, so beside a steep edge they take in its tail.", "The rest of the states lies in shells that aren't named, such as most elements' outer s, or in no orbital, as between the atoms. Most metals' empty p shells aren't projected on, so their neighbours' counts and shares take in part of that weight.", "These states are calculated without spin–orbit coupling, which would split Pt 5d.", "The remaining notes are on the crystal's structure and ground state.", "r²SCAN puts the magnetic metals Cr, Fe and Co too low in energy beside many of their compounds, so one that has been made can seem unstable, most of all where that element is among its competing phases."], "structure": {"cell": {"a": 4.062, "c": 20.569}, "sites": [["Co", "3a", 0, 0, 0], ["Pt", "3b", 0, 0, 0.5], ["Ge", "6c", 0, 0, 0.1163], ["Ge", "6c", 0, 0, 0.37]], "relaxed_in": "r²SCAN", "starting_structure": "a guess, made by putting other elements into a known structure and scaling its cell"}, "values": {"filled_shells": {"Co 3d": {"electrons_per_atom": 8.0, "centre_eV": -1.91, "lower_mark_eV": -3.9, "upper_mark_eV": -0.8}, "Pt 5d": {"electrons_per_atom": 8.9, "centre_eV": -4.39, "lower_mark_eV": -6.8, "upper_mark_eV": -2.3}, "Ge 4s": {"electrons_per_atom": 1.5, "centre_eV": -8.9, "lower_mark_eV": -11.9, "upper_mark_eV": -2.8}, "Ge 4p": {"electrons_per_atom": 2.6, "centre_eV": -4.3, "lower_mark_eV": -9.4, "upper_mark_eV": -0.9}}, "states_at_the_fermi_level_per_eV_per_atom": 0.23, "mean_states_per_eV_per_atom_in_ranges_from_the_fermi_level": {"−1.5 to 0 eV": 0.6, "−0.3 to 0 eV": 0.27, "0 to 0.3 eV": 0.23, "0 to 1.5 eV": 0.4}, "shares_at_the_fermi_level_percent": {"Ge 4p": 52, "Co 3d": 23, "Ge 4s": 11, "Pt 5d": 7, "the rest": 7}, "states_at_the_fermi_level_per_eV_per_atom_of_its_element": {"Co 3d": 0.31, "Pt 5d": 0.1, "Ge 4s": 0.036, "Ge 4p": 0.18}}, "ground_state": {"method": "r²SCAN", "program": "our DFT code", "energy_above_hull_meV_per_atom": 57, "magnetic_order": "none"}, "notes_on_the_results": {"notes": ["Within 1.5 eV of the Fermi level the density of states, per eV and atom and averaged over about 0.1 eV, is highest (1.12) at the lower end of that range. Within 1.5 eV of the Fermi level it is lowest (0.22) at +0.05 eV."]}, "run_times": {"this_property": ["Our DFT code, r²SCAN single point with density of states (6 atoms, 10×10×10 k-mesh, 19×19×19 k-mesh for the density of states): 21 s on 16 vCPUs (AMD EPYC)."]}}